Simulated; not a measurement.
{"material": "amorphous Ti₀.₉B₀.₁O₁.₉₅ on 4H-SiC", "family": "amorphous insulators on GaN and silicon carbide", "design": {"channel": "4H-SiC", "host": "Ti", "guest": "B", "share": 0.1, "nitrogen": 0}, "what": "one periodic stack of amorphous Ti₀.₉B₀.₁O₁.₉₅ and 4H-SiC(0001), with two interfaces", "formula": "Ti31B4C120H24O80Si120", "method": "Quenched from the melt with the learned potential PET-MAD, and partly relaxed in r²SCAN with the channel's inner planes held. The barriers use this stack's line-up, HSE06 edges for the channel, and dielectric-dependent PBE0 edges for the vibrating glass. The channel is two mirrored halves, whose backs are capped with hydrogen and face each other across a gap.", "check_against_measurements": {"summary": "Barriers for holes were compared with 18 photoemission values from three groups, mostly of simple oxides on GaN. A change of insulator within one group's values was 0.63 eV off, against 1.03 eV for predicting no change, but among the metal oxides alone it was hardly better than predicting no change. Barriers for electrons failed the same check (1.6 eV off, no better than no change), and oxynitrides, the interface's own dipole and the other properties are unchecked.", "properties": {"barrier for holes": {"bar": "missed, with an error in a change of 0.63 eV, where 0.5 was allowed and predicting no change gives 1.03", "least_change_taken_as_resolved": "0.65 eV"}}, "failed": {"barrier for electrons": "an error in a change of 1.63 eV, against a bar of 0.50 and 1.60 for predicting no change"}}, "known_limit": "Against 12 measured cases on GaN and SiC, ten of this method's conduction edges were within about 0.8 eV, as often high as low. MgO's was about 3 eV too low, and that of an oxide of Al and Ti 1.5 eV too high. So a change in the barrier for electrons between insulators was no better than predicting none.", "caveats": ["By our own rule, a cell is partly crystallised if its cations' strongest Bragg peak is over half a perfect crystal's. Glassy ones have 0.15 to 0.4 of it, and some lie between.", "The hybrid's gaps of these glasses can miss those of real films by about 2 eV either way. Silica's is 9.9 eV against a measured 8.9 (Afanas'ev and Stesmans, 2000), and MgO's barriers on GaN are 2.3 eV for holes and 0.1 for electrons, against a measured 1.2 and 2.8 (Supardan and colleagues, 2019)."], "quench_ps": 13.8, "partly_crystallised": false, "strongest_bragg_peak_of_the_cations": 0.323, "barriers_ev": {"electrons": -0.537, "holes": 2.067}, "r2scan_gap_at_one_k_point_ev": 1.727, "largest_force_left_ev_angstrom": 0.058, "structure_from_learned_potential": {"lattice_angstrom": [[9.228, 5.328, 0.0], [-9.228, 5.328, 0.0], [0.0, 0.0, 47.1]], "sites_fractional": [["Si", 0.9973, 0.502, 0.581], ["Si", 0.1614, 0.8324, 0.5814], ["Si", 0.001, 0.0019, 0.5817], ["Si", 0.163, 0.3318, 0.5824], ["Si", 0.3283, 0.6695, 0.5819], ["Si", 0.3334, 0.17, 0.5817], ["Si", 0.5018, 0.5012, 0.5818], ["Si", 0.6622, 0.8296, 0.582], ["Si", 0.4984, 0.0009, 0.5816], ["Si", 0.6669, 0.3368, 0.5811], ["Si", 0.832, 0.6686, 0.5803], ["Si", 0.8358, 0.1724, 0.5831], ["C", 0.1632, 0.6677, 0.5676], ["C", 0.3308, 0.001, 0.569], ["C", 0.1664, 0.1681, 0.5682], ["C", 0.3322, 0.5012, 0.57], ["C", 0.498, 0.8339, 0.5686], ["C", 0.4993, 0.3339, 0.568], ["C", 0.6654, 0.6668, 0.5675], ["C", 0.8317, 0.0013, 0.5701], ["C", 0.667, 0.1685, 0.5691], ["C", 0.8321, 0.5017, 0.5675], ["C", 0.9979, 0.8354, 0.5677], ["C", 0.0001, 0.3362, 0.5683], ["Si", 0.166, 0.6667, 0.5281], ["Si", 0.3327, 0.0001, 0.5286], ["Si", 0.1667, 0.1669, 0.5284], ["Si", 0.333, 0.5001, 0.5291], ["Si", 0.4996, 0.8333, 0.5285], ["Si", 0.4998, 0.3334, 0.5282], ["Si", 0.6663, 0.6666, 0.5281], ["Si", 0.833, 0.0003, 0.5291], ["Si", 0.667, 0.167, 0.5287], ["Si", 0.8331, 0.5002, 0.528], ["Si", 0.9997, 0.8338, 0.5281], ["Si", 0.0001, 0.3338, 0.5285], ["C", 0.1667, 0.5, 0.5151], ["C", 0.3333, 0.8333, 0.5151], ["C", 0.1667, 1.0, 0.5151], ["C", 0.3333, 0.3333, 0.5151], ["C", 0.5, 0.6667, 0.5151], ["C", 0.5, 0.1667, 0.5151], ["C", 0.6667, 0.5, 0.5151], ["C", 0.8333, 0.8333, 0.5151], ["C", 0.6667, 1.0, 0.5151], ["C", 0.8333, 0.3333, 0.5151], ["C", 0.0, 0.6667, 0.5151], ["C", 0.0, 0.1667, 0.5151], ["Si", 0.1667, 0.5, 0.4749], ["Si", 0.3333, 0.8333, 0.4749], ["Si", 0.1667, 1.0, 0.4749], ["Si", 0.3333, 0.3333, 0.4749], ["Si", 0.5, 0.6667, 0.4749], ["Si", 0.5, 0.1667, 0.4749], ["Si", 0.6667, 0.5, 0.4749], ["Si", 0.8333, 0.8333, 0.4749], ["Si", 0.6667, 1.0, 0.4749], ["Si", 0.8333, 0.3333, 0.4749], ["Si", 0.0, 0.6667, 0.4749], ["Si", 0.0, 0.1667, 0.4749], ["C", 0.1667, 0.6667, 0.4615], ["C", 0.3333, 0.0, 0.4615], ["C", 0.1667, 0.1667, 0.4615], ["C", 0.3333, 0.5, 0.4615], ["C", 0.5, 0.8333, 0.4615], ["C", 0.5, 0.3333, 0.4615], ["C", 0.6667, 0.6667, 0.4615], ["C", 0.8333, 0.0, 0.4615], ["C", 0.6667, 0.1667, 0.4615], ["C", 0.8333, 0.5, 0.4615], ["C", 0.0, 0.8333, 0.4615], ["C", 0.0, 0.3333, 0.4615], ["Si", 0.1667, 0.6667, 0.4214], ["Si", 0.3333, 0.0, 0.4214], ["Si", 0.1667, 0.1667, 0.4214], ["Si", 0.3333, 0.5, 0.4214], ["Si", 0.5, 0.8333, 0.4214], ["Si", 0.5, 0.3333, 0.4214], ["Si", 0.6667, 0.6667, 0.4214], ["Si", 0.8333, 0.0, 0.4214], ["Si", 0.6667, 0.1667, 0.4214], ["Si", 0.8333, 0.5, 0.4214], ["Si", 0.0, 0.8333, 0.4214], ["Si", 0.0, 0.3333, 0.4214], ["C", 1.0, 0.5, 0.4082], ["C", 0.1667, 0.8333, 0.4082], ["C", 0.0, 0.0, 0.4082], ["C", 0.1667, 0.3333, 0.4082], ["C", 0.3333, 0.6667, 0.4082], ["C", 0.3333, 0.1667, 0.4082], ["C", 0.5, 0.5, 0.4082], ["C", 0.6667, 0.8333, 0.4082], ["C", 0.5, 1.0, 0.4082], ["C", 0.6667, 0.3333, 0.4082], ["C", 0.8333, 0.6667, 0.4082], ["C", 0.8333, 0.1667, 0.4082], ["Si", 1.0, 0.5, 0.368], ["Si", 0.1667, 0.8333, 0.368], ["Si", 0.0, 0.0, 0.368], ["Si", 0.1667, 0.3333, 0.368], ["Si", 0.3333, 0.6667, 0.368], ["Si", 0.3333, 0.1667, 0.368], ["Si", 0.5, 0.5, 0.368], ["Si", 0.6667, 0.8333, 0.368], ["Si", 0.5, 1.0, 0.368], ["Si", 0.6667, 0.3333, 0.368], ["Si", 0.8333, 0.6667, 0.368], ["Si", 0.8333, 0.1667, 0.368], ["C", 0.1667, 0.6667, 0.3546], ["C", 0.3333, 0.0, 0.3546], ["C", 0.1667, 0.1667, 0.3546], ["C", 0.3333, 0.5, 0.3546], ["C", 0.5, 0.8333, 0.3546], ["C", 0.5, 0.3333, 0.3546], ["C", 0.6667, 0.6667, 0.3546], ["C", 0.8333, 0.0, 0.3546], ["C", 0.6667, 0.1667, 0.3546], ["C", 0.8333, 0.5, 0.3546], ["C", 0.0, 0.8333, 0.3546], ["C", 0.0, 0.3333, 0.3546], ["H", 0.1667, 0.6667, 0.3319], ["H", 0.3333, 0.0, 0.3319], ["H", 0.1667, 0.1667, 0.3319], ["H", 0.3333, 0.5, 0.3319], ["H", 0.5, 0.8333, 0.3319], ["H", 0.5, 0.3333, 0.3319], ["H", 0.6667, 0.6667, 0.3319], ["H", 0.8333, 0.0, 0.3319], ["H", 0.6667, 0.1667, 0.3319], ["H", 0.8333, 0.5, 0.3319], ["H", 0.0, 0.8333, 0.3319], ["H", 0.0, 0.3333, 0.3319], ["Si", 0.0015, 0.5007, 0.0013], ["Si", 0.1634, 0.8336, 1.0], ["Si", 0.9978, 0.0005, 0.0001], ["Si", 0.1657, 0.335, 0.9997], ["Si", 0.3303, 0.6662, 0.9994], ["Si", 0.3337, 0.1698, 0.0003], ["Si", 0.4965, 0.5004, 0.9994], ["Si", 0.6595, 0.8303, 0.9982], ["Si", 0.4975, 0.0036, 0.9994], ["Si", 0.6671, 0.3361, 0.002], ["Si", 0.8351, 0.6683, 0.9998], ["Si", 0.8312, 0.1678, 1.0], ["C", 0.167, 0.6687, 0.0137], ["C", 0.3308, 0.0013, 0.013], ["C", 0.1658, 0.1681, 0.0129], ["C", 0.3318, 0.5013, 0.0136], ["C", 0.4966, 0.835, 0.0123], ["C", 0.4992, 0.3361, 0.0139], ["C", 0.6655, 0.6668, 0.0122], ["C", 0.8285, 0.9983, 0.0121], ["C", 0.6652, 0.1671, 0.0138], ["C", 0.8346, 0.5017, 0.0137], ["C", 0.9987, 0.8352, 0.0138], ["C", 0.9988, 0.3322, 0.0136], ["Si", 0.1672, 0.6672, 0.0535], ["Si", 0.3328, 0.0001, 0.0532], ["Si", 0.1667, 0.167, 0.0532], ["Si", 0.3331, 0.5004, 0.0534], ["Si", 0.4993, 0.8336, 0.0529], ["Si", 0.4996, 0.3341, 0.0537], ["Si", 0.6664, 0.6668, 0.0528], ["Si", 0.832, 0.9992, 0.0529], ["Si", 0.6664, 0.1664, 0.0536], ["Si", 0.8337, 0.5006, 0.0537], ["Si", 0.9998, 0.8337, 0.0535], ["Si", 0.9999, 0.333, 0.0535], ["C", 0.1667, 0.5, 0.0667], ["C", 0.3333, 0.8333, 0.0667], ["C", 0.1667, 1.0, 0.0667], ["C", 0.3333, 0.3333, 0.0667], ["C", 0.5, 0.6667, 0.0667], ["C", 0.5, 0.1667, 0.0667], ["C", 0.6667, 0.5, 0.0667], ["C", 0.8333, 0.8333, 0.0667], ["C", 0.6667, 1.0, 0.0667], ["C", 0.8333, 0.3333, 0.0667], ["C", 0.0, 0.6667, 0.0667], ["C", 0.0, 0.1667, 0.0667], ["Si", 0.1667, 0.5, 0.1069], ["Si", 0.3333, 0.8333, 0.1069], ["Si", 0.1667, 1.0, 0.1069], ["Si", 0.3333, 0.3333, 0.1069], ["Si", 0.5, 0.6667, 0.1069], ["Si", 0.5, 0.1667, 0.1069], ["Si", 0.6667, 0.5, 0.1069], ["Si", 0.8333, 0.8333, 0.1069], ["Si", 0.6667, 1.0, 0.1069], ["Si", 0.8333, 0.3333, 0.1069], ["Si", 0.0, 0.6667, 0.1069], ["Si", 0.0, 0.1667, 0.1069], ["C", 0.1667, 0.6667, 0.1203], ["C", 0.3333, 0.0, 0.1203], ["C", 0.1667, 0.1667, 0.1203], ["C", 0.3333, 0.5, 0.1203], ["C", 0.5, 0.8333, 0.1203], ["C", 0.5, 0.3333, 0.1203], ["C", 0.6667, 0.6667, 0.1203], ["C", 0.8333, 0.0, 0.1203], ["C", 0.6667, 0.1667, 0.1203], ["C", 0.8333, 0.5, 0.1203], ["C", 0.0, 0.8333, 0.1203], ["C", 0.0, 0.3333, 0.1203], ["Si", 0.1667, 0.6667, 0.1604], ["Si", 0.3333, 0.0, 0.1604], ["Si", 0.1667, 0.1667, 0.1604], ["Si", 0.3333, 0.5, 0.1604], ["Si", 0.5, 0.8333, 0.1604], ["Si", 0.5, 0.3333, 0.1604], ["Si", 0.6667, 0.6667, 0.1604], ["Si", 0.8333, 0.0, 0.1604], ["Si", 0.6667, 0.1667, 0.1604], ["Si", 0.8333, 0.5, 0.1604], ["Si", 0.0, 0.8333, 0.1604], ["Si", 0.0, 0.3333, 0.1604], ["C", 1.0, 0.5, 0.1736], ["C", 0.1667, 0.8333, 0.1736], ["C", 0.0, 0.0, 0.1736], ["C", 0.1667, 0.3333, 0.1736], ["C", 0.3333, 0.6667, 0.1736], ["C", 0.3333, 0.1667, 0.1736], ["C", 0.5, 0.5, 0.1736], ["C", 0.6667, 0.8333, 0.1736], ["C", 0.5, 1.0, 0.1736], ["C", 0.6667, 0.3333, 0.1736], ["C", 0.8333, 0.6667, 0.1736], ["C", 0.8333, 0.1667, 0.1736], ["Si", 1.0, 0.5, 0.2138], ["Si", 0.1667, 0.8333, 0.2138], ["Si", 0.0, 0.0, 0.2138], ["Si", 0.1667, 0.3333, 0.2138], ["Si", 0.3333, 0.6667, 0.2138], ["Si", 0.3333, 0.1667, 0.2138], ["Si", 0.5, 0.5, 0.2138], ["Si", 0.6667, 0.8333, 0.2138], ["Si", 0.5, 1.0, 0.2138], ["Si", 0.6667, 0.3333, 0.2138], ["Si", 0.8333, 0.6667, 0.2138], ["Si", 0.8333, 0.1667, 0.2138], ["C", 0.1667, 0.6667, 0.2272], ["C", 0.3333, 0.0, 0.2272], ["C", 0.1667, 0.1667, 0.2272], ["C", 0.3333, 0.5, 0.2272], ["C", 0.5, 0.8333, 0.2272], ["C", 0.5, 0.3333, 0.2272], ["C", 0.6667, 0.6667, 0.2272], ["C", 0.8333, 0.0, 0.2272], ["C", 0.6667, 0.1667, 0.2272], ["C", 0.8333, 0.5, 0.2272], ["C", 0.0, 0.8333, 0.2272], ["C", 0.0, 0.3333, 0.2272], ["H", 0.1667, 0.6667, 0.2499], ["H", 0.3333, 0.0, 0.2499], ["H", 0.1667, 0.1667, 0.2499], ["H", 0.3333, 0.5, 0.2499], ["H", 0.5, 0.8333, 0.2499], ["H", 0.5, 0.3333, 0.2499], ["H", 0.6667, 0.6667, 0.2499], ["H", 0.8333, 0.0, 0.2499], ["H", 0.6667, 0.1667, 0.2499], ["H", 0.8333, 0.5, 0.2499], ["H", 0.0, 0.8333, 0.2499], ["H", 0.0, 0.3333, 0.2499], ["Ti", 0.0022, 0.7129, 0.9401], ["O", 0.5725, 0.6954, 0.7977], ["O", 0.6722, 0.3544, 0.6158], ["O", 0.1424, 0.8195, 0.6158], ["Ti", 0.5268, 0.1937, 0.9457], ["O", 0.5181, 0.5002, 0.6163], ["O", 0.9696, 0.0247, 0.731], ["O", 0.847, 0.378, 0.6639], ["Ti", 0.0101, 0.02, 0.9276], ["Ti", 0.2862, 0.4694, 0.674], ["Ti", 0.4244, 0.5477, 0.8157], ["O", 0.429, 0.3769, 0.8221], ["O", 0.3643, 0.8516, 0.8565], ["B", 0.3821, 0.963, 0.8442], ["Ti", 0.8353, 0.5149, 0.6415], ["O", 0.4618, 0.7354, 0.9019], ["O", 0.8383, 0.9314, 0.8068], ["O", 0.8726, 0.6911, 0.8156], ["Ti", 0.973, 0.3016, 0.6479], ["O", 0.9302, 0.3913, 0.7221], ["O", 0.6643, 0.3863, 0.7173], ["O", 0.4836, 0.6198, 0.8551], ["O", 0.6368, 0.489, 0.8736], ["O", 0.0783, 0.9824, 0.8379], ["Ti", 0.5115, 0.3265, 0.6437], ["O", 0.0451, 0.2576, 0.8159], ["O", 0.4023, 0.0747, 0.8312], ["O", 0.4855, 0.2489, 0.7736], ["O", 0.4904, 0.3115, 0.9195], ["O", 0.8209, 0.8016, 0.7549], ["O", 0.6358, 0.6461, 0.9195], ["O", 0.4623, 0.4639, 0.7409], ["Ti", 0.4934, 0.2602, 0.8116], ["O", 0.8539, 0.1951, 0.6174], ["O", 0.7309, 0.8746, 0.7165], ["O", 0.2918, 0.8366, 0.6631], ["O", 0.5196, 0.182, 0.663], ["O", 0.4794, 0.497, 0.9646], ["O", 0.0184, 0.505, 0.9668], ["Ti", 0.1199, 0.4435, 0.804], ["O", 0.9902, 0.6762, 0.6578], ["Ti", 0.764, 0.3103, 0.7017], ["Ti", 0.6312, 0.6683, 0.6432], ["Ti", 0.0204, 0.073, 0.8114], ["O", 0.1463, 0.5092, 0.6585], ["O", 0.3408, 0.1884, 0.6168], ["O", 0.1811, 0.238, 0.7381], ["Ti", 0.9842, 0.8476, 0.6446], ["O", 0.0798, 0.4361, 0.7623], ["O", 0.273, 0.5056, 0.7101], ["O", 0.1698, 0.5345, 0.8766], ["Ti", 0.8344, 0.1965, 0.9273], ["O", 0.3528, 0.1878, 0.9653], ["O", 0.8636, 0.154, 0.6726], ["Ti", 0.3341, 0.3299, 0.9372], ["O", 0.9961, 0.3639, 0.9181], ["O", 0.1832, 0.1768, 0.9195], ["O", 0.8029, 0.7919, 0.8673], ["O", 0.0232, 0.6912, 0.8666], ["Ti", 0.8309, 0.4954, 0.8013], ["O", 0.1238, 0.0074, 0.6633], ["B", 0.8394, 0.8986, 0.7344], ["Ti", 0.1755, 0.6853, 0.6414], ["O", 0.8283, 0.1735, 0.9652], ["O", 0.2964, 0.4623, 0.7844], ["O", 0.6685, 0.5009, 0.6582], ["O", 0.4714, 0.6169, 0.6637], ["O", 0.8338, 0.6713, 0.6153], ["O", 0.6449, 0.7996, 0.6159], ["O", 0.8539, 0.6705, 0.9655], ["Ti", 0.9542, 0.7955, 0.8494], ["O", 0.1494, 0.8246, 0.9655], ["O", 0.997, 0.0048, 0.9655], ["O", 0.6731, 0.1222, 0.713], ["O", 0.5806, 0.9283, 0.6677], ["O", 0.6662, 0.2089, 0.9173], ["O", 0.8265, 0.3849, 0.8749], ["Ti", 0.4998, 0.6678, 0.9382], ["O", 0.0197, 0.0049, 0.6165], ["O", 0.6993, 0.5429, 0.7784], ["O", 0.3186, 0.4825, 0.923], ["O", 0.2762, 0.5833, 0.8267], ["Ti", 0.1822, 0.1753, 0.644], ["O", 0.1168, 0.2691, 0.6674], ["Ti", 0.0016, 0.5357, 0.888], ["O", 0.8562, 0.5439, 0.9155], ["Ti", 0.7584, 0.7465, 0.7905], ["O", 0.3246, 0.652, 0.9641], ["O", 0.3056, 0.679, 0.6158], ["O", 0.8466, 0.4206, 0.7664], ["Ti", 0.7247, 0.0088, 0.6931], ["O", 0.8137, 0.806, 0.6598], ["Ti", 0.2751, 0.4263, 0.7448], ["Ti", 0.6317, 0.6512, 0.8813], ["O", 0.9867, 0.5056, 0.616], ["O", 0.1455, 0.3092, 0.6169], ["Ti", 0.3484, 0.67, 0.8696], ["O", 0.1698, 0.3427, 0.9649], ["O", 0.6831, 0.3441, 0.8194], ["O", 0.6615, 0.3332, 0.9672], ["O", 0.8679, 0.0571, 0.9142], ["B", 0.0804, 0.108, 0.7491], ["Ti", 0.4672, 0.9915, 0.6537], ["Ti", 0.6991, 0.3998, 0.8986], ["O", 0.4944, 0.0021, 0.6159], ["B", 0.9528, 0.4169, 0.7506], ["O", 0.0068, 0.8535, 0.9172], ["Ti", 0.1534, 0.505, 0.941], ["Ti", 0.589, 0.4103, 0.7508], ["O", 0.3599, 0.3276, 0.6621], ["O", 0.1263, 0.6455, 0.9213], ["O", 0.0934, 0.0739, 0.7765], ["O", 0.4953, 0.0272, 0.9648], ["O", 0.628, 0.8084, 0.9638], ["O", 1.0, 0.5132, 0.8131]]}, "structure_after_r2scan": {"lattice_angstrom": [[9.228, 5.328, 0.0], [-9.228, 5.328, 0.0], [0.0, 0.0, 47.1]], "sites_fractional": [["Si", 0.9984, 0.5, 0.581], ["Si", 0.162, 0.8311, 0.5815], ["Si", 0.0017, 0.0009, 0.5816], ["Si", 0.1638, 0.3315, 0.582], ["Si", 0.3292, 0.6685, 0.5818], ["Si", 0.3341, 0.1688, 0.5814], ["Si", 0.5021, 0.4999, 0.5817], ["Si", 0.6624, 0.8282, 0.582], ["Si", 0.4994, 0.9993, 0.5817], ["Si", 0.6672, 0.3352, 0.5812], ["Si", 0.8323, 0.6674, 0.5804], ["Si", 0.8362, 0.1706, 0.5831], ["C", 0.1637, 0.6664, 0.5677], ["C", 0.3317, 0.9997, 0.5692], ["C", 0.1671, 0.1673, 0.5683], ["C", 0.3329, 0.5005, 0.57], ["C", 0.4987, 0.8329, 0.5686], ["C", 0.5, 0.333, 0.568], ["C", 0.6659, 0.6658, 0.5676], ["C", 0.832, 0.9999, 0.5703], ["C", 0.6676, 0.1673, 0.5694], ["C", 0.833, 0.5006, 0.5679], ["C", 0.9985, 0.8343, 0.5679], ["C", 0.0002, 0.3346, 0.5683], ["Si", 0.1659, 0.6664, 0.5281], ["Si", 0.3328, 0.9998, 0.5287], ["Si", 0.1668, 0.1668, 0.5283], ["Si", 0.3332, 0.5001, 0.529], ["Si", 0.4997, 0.833, 0.5285], ["Si", 0.5, 0.3332, 0.5282], ["Si", 0.6664, 0.6664, 0.5281], ["Si", 0.8329, 1.0, 0.5291], ["Si", 0.6671, 0.1667, 0.5288], ["Si", 0.8333, 0.5, 0.5281], ["Si", 0.9997, 0.8335, 0.5281], ["Si", 0.0001, 0.3336, 0.5284], ["C", 0.1667, 0.5, 0.5151], ["C", 0.3333, 0.8333, 0.5151], ["C", 0.1667, 1.0, 0.5151], ["C", 0.3333, 0.3333, 0.5151], ["C", 0.5, 0.6667, 0.5151], ["C", 0.5, 0.1667, 0.5151], ["C", 0.6667, 0.5, 0.5151], ["C", 0.8333, 0.8333, 0.5151], ["C", 0.6667, 1.0, 0.5151], ["C", 0.8333, 0.3333, 0.5151], ["C", 0.0, 0.6667, 0.5151], ["C", 0.0, 0.1667, 0.5151], ["Si", 0.1667, 0.5, 0.4749], ["Si", 0.3333, 0.8333, 0.4749], ["Si", 0.1667, 1.0, 0.4749], ["Si", 0.3333, 0.3333, 0.4749], ["Si", 0.5, 0.6667, 0.4749], ["Si", 0.5, 0.1667, 0.4749], ["Si", 0.6667, 0.5, 0.4749], ["Si", 0.8333, 0.8333, 0.4749], ["Si", 0.6667, 1.0, 0.4749], ["Si", 0.8333, 0.3333, 0.4749], ["Si", 0.0, 0.6667, 0.4749], ["Si", 0.0, 0.1667, 0.4749], ["C", 0.1667, 0.6667, 0.4615], ["C", 0.3333, 0.0, 0.4615], ["C", 0.1667, 0.1667, 0.4615], ["C", 0.3333, 0.5, 0.4615], ["C", 0.5, 0.8333, 0.4615], ["C", 0.5, 0.3333, 0.4615], ["C", 0.6667, 0.6667, 0.4615], ["C", 0.8333, 0.0, 0.4615], ["C", 0.6667, 0.1667, 0.4615], ["C", 0.8333, 0.5, 0.4615], ["C", 0.0, 0.8333, 0.4615], ["C", 0.0, 0.3333, 0.4615], ["Si", 0.1667, 0.6667, 0.4214], ["Si", 0.3333, 0.0, 0.4214], ["Si", 0.1667, 0.1667, 0.4214], ["Si", 0.3333, 0.5, 0.4214], ["Si", 0.5, 0.8333, 0.4214], ["Si", 0.5, 0.3333, 0.4214], ["Si", 0.6667, 0.6667, 0.4214], ["Si", 0.8333, 0.0, 0.4214], ["Si", 0.6667, 0.1667, 0.4214], ["Si", 0.8333, 0.5, 0.4214], ["Si", 0.0, 0.8333, 0.4214], ["Si", 0.0, 0.3333, 0.4214], ["C", 1.0, 0.5, 0.4082], ["C", 0.1667, 0.8333, 0.4082], ["C", 0.0, 0.0, 0.4082], ["C", 0.1667, 0.3333, 0.4082], ["C", 0.3333, 0.6667, 0.4082], ["C", 0.3333, 0.1667, 0.4082], ["C", 0.5, 0.5, 0.4082], ["C", 0.6667, 0.8333, 0.4082], ["C", 0.5, 1.0, 0.4082], ["C", 0.6667, 0.3333, 0.4082], ["C", 0.8333, 0.6667, 0.4082], ["C", 0.8333, 0.1667, 0.4082], ["Si", 1.0, 0.5, 0.368], ["Si", 0.1667, 0.8333, 0.368], ["Si", 0.0, 0.0, 0.368], ["Si", 0.1667, 0.3333, 0.368], ["Si", 0.3333, 0.6667, 0.368], ["Si", 0.3333, 0.1667, 0.368], ["Si", 0.5, 0.5, 0.368], ["Si", 0.6667, 0.8333, 0.368], ["Si", 0.5, 1.0, 0.368], ["Si", 0.6667, 0.3333, 0.368], ["Si", 0.8333, 0.6667, 0.368], ["Si", 0.8333, 0.1667, 0.368], ["C", 0.1667, 0.6667, 0.3546], ["C", 0.3333, 0.0, 0.3546], ["C", 0.1667, 0.1667, 0.3546], ["C", 0.3333, 0.5, 0.3546], ["C", 0.5, 0.8333, 0.3546], ["C", 0.5, 0.3333, 0.3546], ["C", 0.6667, 0.6667, 0.3546], ["C", 0.8333, 0.0, 0.3546], ["C", 0.6667, 0.1667, 0.3546], ["C", 0.8333, 0.5, 0.3546], ["C", 0.0, 0.8333, 0.3546], ["C", 0.0, 0.3333, 0.3546], ["H", 0.1667, 0.6667, 0.3319], ["H", 0.3333, 0.0, 0.3319], ["H", 0.1667, 0.1667, 0.3319], ["H", 0.3333, 0.5, 0.3319], ["H", 0.5, 0.8333, 0.3319], ["H", 0.5, 0.3333, 0.3319], ["H", 0.6667, 0.6667, 0.3319], ["H", 0.8333, 0.0, 0.3319], ["H", 0.6667, 0.1667, 0.3319], ["H", 0.8333, 0.5, 0.3319], ["H", 0.0, 0.8333, 0.3319], ["H", 0.0, 0.3333, 0.3319], ["Si", 0.0032, 0.4995, 0.0011], ["Si", 0.1656, 0.8315, 0.0003], ["Si", 0.9998, 0.9987, 0.0003], ["Si", 0.1674, 0.3334, 0.0004], ["Si", 0.3327, 0.6646, 0.9998], ["Si", 0.3354, 0.1679, 0.0007], ["Si", 0.4988, 0.4988, 0.9997], ["Si", 0.6618, 0.8285, 0.9985], ["Si", 0.499, 0.0018, 0.9998], ["Si", 0.6684, 0.3341, 0.0021], ["Si", 0.8372, 0.6659, 0.9997], ["Si", 0.8333, 0.1664, 0.0003], ["C", 0.1687, 0.667, 0.0138], ["C", 0.3323, 0.9997, 0.0131], ["C", 0.1674, 0.1664, 0.013], ["C", 0.334, 0.4998, 0.0138], ["C", 0.4988, 0.8338, 0.0123], ["C", 0.5009, 0.3345, 0.0139], ["C", 0.6678, 0.6653, 0.0121], ["C", 0.8305, 0.9969, 0.0121], ["C", 0.6671, 0.1658, 0.0138], ["C", 0.8358, 0.4997, 0.0136], ["C", 0.0003, 0.8335, 0.0137], ["C", 0.0002, 0.3314, 0.0137], ["Si", 0.1674, 0.6668, 0.0536], ["Si", 0.3329, 0.9997, 0.0533], ["Si", 0.1669, 0.1666, 0.0533], ["Si", 0.3334, 0.5, 0.0535], ["Si", 0.4996, 0.8334, 0.0529], ["Si", 0.4999, 0.3339, 0.0537], ["Si", 0.6669, 0.6664, 0.0528], ["Si", 0.8322, 0.9988, 0.0529], ["Si", 0.6667, 0.1662, 0.0536], ["Si", 0.8339, 0.5001, 0.0536], ["Si", 0.9999, 0.8333, 0.0534], ["Si", 0.0, 0.3329, 0.0535], ["C", 0.1667, 0.5, 0.0667], ["C", 0.3333, 0.8333, 0.0667], ["C", 0.1667, 1.0, 0.0667], ["C", 0.3333, 0.3333, 0.0667], ["C", 0.5, 0.6667, 0.0667], ["C", 0.5, 0.1667, 0.0667], ["C", 0.6667, 0.5, 0.0667], ["C", 0.8333, 0.8333, 0.0667], ["C", 0.6667, 1.0, 0.0667], ["C", 0.8333, 0.3333, 0.0667], ["C", 0.0, 0.6667, 0.0667], ["C", 0.0, 0.1667, 0.0667], ["Si", 0.1667, 0.5, 0.1069], ["Si", 0.3333, 0.8333, 0.1069], ["Si", 0.1667, 1.0, 0.1069], ["Si", 0.3333, 0.3333, 0.1069], ["Si", 0.5, 0.6667, 0.1069], ["Si", 0.5, 0.1667, 0.1069], ["Si", 0.6667, 0.5, 0.1069], ["Si", 0.8333, 0.8333, 0.1069], ["Si", 0.6667, 1.0, 0.1069], ["Si", 0.8333, 0.3333, 0.1069], ["Si", 0.0, 0.6667, 0.1069], ["Si", 0.0, 0.1667, 0.1069], ["C", 0.1667, 0.6667, 0.1203], ["C", 0.3333, 0.0, 0.1203], ["C", 0.1667, 0.1667, 0.1203], ["C", 0.3333, 0.5, 0.1203], ["C", 0.5, 0.8333, 0.1203], ["C", 0.5, 0.3333, 0.1203], ["C", 0.6667, 0.6667, 0.1203], ["C", 0.8333, 0.0, 0.1203], ["C", 0.6667, 0.1667, 0.1203], ["C", 0.8333, 0.5, 0.1203], ["C", 0.0, 0.8333, 0.1203], ["C", 0.0, 0.3333, 0.1203], ["Si", 0.1667, 0.6667, 0.1604], ["Si", 0.3333, 0.0, 0.1604], ["Si", 0.1667, 0.1667, 0.1604], ["Si", 0.3333, 0.5, 0.1604], ["Si", 0.5, 0.8333, 0.1604], ["Si", 0.5, 0.3333, 0.1604], ["Si", 0.6667, 0.6667, 0.1604], ["Si", 0.8333, 0.0, 0.1604], ["Si", 0.6667, 0.1667, 0.1604], ["Si", 0.8333, 0.5, 0.1604], ["Si", 0.0, 0.8333, 0.1604], ["Si", 0.0, 0.3333, 0.1604], ["C", 1.0, 0.5, 0.1736], ["C", 0.1667, 0.8333, 0.1736], ["C", 0.0, 0.0, 0.1736], ["C", 0.1667, 0.3333, 0.1736], ["C", 0.3333, 0.6667, 0.1736], ["C", 0.3333, 0.1667, 0.1736], ["C", 0.5, 0.5, 0.1736], ["C", 0.6667, 0.8333, 0.1736], ["C", 0.5, 1.0, 0.1736], ["C", 0.6667, 0.3333, 0.1736], ["C", 0.8333, 0.6667, 0.1736], ["C", 0.8333, 0.1667, 0.1736], ["Si", 1.0, 0.5, 0.2138], ["Si", 0.1667, 0.8333, 0.2138], ["Si", 0.0, 0.0, 0.2138], ["Si", 0.1667, 0.3333, 0.2138], ["Si", 0.3333, 0.6667, 0.2138], ["Si", 0.3333, 0.1667, 0.2138], ["Si", 0.5, 0.5, 0.2138], ["Si", 0.6667, 0.8333, 0.2138], ["Si", 0.5, 1.0, 0.2138], ["Si", 0.6667, 0.3333, 0.2138], ["Si", 0.8333, 0.6667, 0.2138], ["Si", 0.8333, 0.1667, 0.2138], ["C", 0.1667, 0.6667, 0.2272], ["C", 0.3333, 0.0, 0.2272], ["C", 0.1667, 0.1667, 0.2272], ["C", 0.3333, 0.5, 0.2272], ["C", 0.5, 0.8333, 0.2272], ["C", 0.5, 0.3333, 0.2272], ["C", 0.6667, 0.6667, 0.2272], ["C", 0.8333, 0.0, 0.2272], ["C", 0.6667, 0.1667, 0.2272], ["C", 0.8333, 0.5, 0.2272], ["C", 0.0, 0.8333, 0.2272], ["C", 0.0, 0.3333, 0.2272], ["H", 0.1667, 0.6667, 0.2499], ["H", 0.3333, 0.0, 0.2499], ["H", 0.1667, 0.1667, 0.2499], ["H", 0.3333, 0.5, 0.2499], ["H", 0.5, 0.8333, 0.2499], ["H", 0.5, 0.3333, 0.2499], ["H", 0.6667, 0.6667, 0.2499], ["H", 0.8333, 0.0, 0.2499], ["H", 0.6667, 0.1667, 0.2499], ["H", 0.8333, 0.5, 0.2499], ["H", 0.0, 0.8333, 0.2499], ["H", 0.0, 0.3333, 0.2499], ["Ti", 0.0096, 0.6996, 0.9412], ["O", 0.6278, 0.6772, 0.8013], ["O", 0.6726, 0.3503, 0.6161], ["O", 0.142, 0.8161, 0.616], ["Ti", 0.5307, 0.1882, 0.9457], ["O", 0.5195, 0.4975, 0.6163], ["O", 0.0204, 0.0376, 0.7335], ["O", 0.8606, 0.384, 0.6637], ["Ti", 0.0145, 0.0071, 0.9279], ["Ti", 0.2929, 0.4608, 0.6735], ["Ti", 0.4685, 0.5333, 0.8177], ["O", 0.4707, 0.3617, 0.8219], ["O", 0.3942, 0.8371, 0.8523], ["B", 0.4223, 0.948, 0.8385], ["Ti", 0.8346, 0.5119, 0.6417], ["O", 0.4546, 0.7347, 0.9046], ["O", 0.8975, 0.9128, 0.8103], ["O", 0.9259, 0.6773, 0.8132], ["Ti", 0.9842, 0.311, 0.6456], ["O", 0.9784, 0.3687, 0.7209], ["O", 0.7169, 0.387, 0.7156], ["O", 0.5206, 0.6195, 0.8579], ["O", 0.6531, 0.4638, 0.8723], ["O", 0.1388, 0.9752, 0.839], ["Ti", 0.5116, 0.3195, 0.6435], ["O", 0.0985, 0.2409, 0.816], ["O", 0.455, 0.06, 0.8243], ["O", 0.5382, 0.2554, 0.7706], ["O", 0.489, 0.3009, 0.9197], ["O", 0.8574, 0.8118, 0.7549], ["O", 0.6429, 0.6468, 0.9175], ["O", 0.5173, 0.478, 0.7386], ["Ti", 0.5423, 0.2537, 0.8083], ["O", 0.8566, 0.1926, 0.6177], ["O", 0.7835, 0.8957, 0.7159], ["O", 0.2963, 0.8336, 0.6633], ["O", 0.5153, 0.1733, 0.6625], ["O", 0.4855, 0.4947, 0.9646], ["O", 0.0224, 0.5066, 0.9666], ["Ti", 0.1667, 0.4239, 0.8033], ["O", 0.9928, 0.6741, 0.6578], ["Ti", 0.8101, 0.2961, 0.7014], ["Ti", 0.634, 0.6652, 0.6425], ["Ti", 0.079, 0.059, 0.8122], ["O", 0.1536, 0.5091, 0.6594], ["O", 0.341, 0.1862, 0.6167], ["O", 0.2522, 0.2282, 0.7411], ["Ti", 0.9872, 0.8438, 0.6442], ["O", 0.1256, 0.4088, 0.7616], ["O", 0.2927, 0.4829, 0.7105], ["O", 0.1923, 0.5258, 0.8765], ["Ti", 0.8437, 0.1868, 0.9276], ["O", 0.356, 0.1844, 0.9656], ["O", 0.8602, 0.1679, 0.6748], ["Ti", 0.3403, 0.3199, 0.937], ["O", 0.0075, 0.355, 0.9189], ["O", 0.1846, 0.1682, 0.92], ["O", 0.8427, 0.7758, 0.8659], ["O", 0.0528, 0.6815, 0.8663], ["Ti", 0.883, 0.4836, 0.7987], ["O", 0.1264, 0.0038, 0.663], ["B", 0.8864, 0.9142, 0.7348], ["Ti", 0.1788, 0.6833, 0.6413], ["O", 0.8333, 0.1709, 0.9654], ["O", 0.3525, 0.4654, 0.7839], ["O", 0.6681, 0.4953, 0.6585], ["O", 0.4744, 0.6121, 0.6637], ["O", 0.8334, 0.668, 0.6155], ["O", 0.6452, 0.7981, 0.6162], ["O", 0.8587, 0.6641, 0.9655], ["Ti", 0.9949, 0.7868, 0.8471], ["O", 0.1551, 0.8195, 0.9658], ["O", 0.0007, 0.0013, 0.9657], ["O", 0.6922, 0.1134, 0.7162], ["O", 0.5841, 0.9218, 0.6692], ["O", 0.674, 0.1988, 0.9177], ["O", 0.8532, 0.3699, 0.8745], ["Ti", 0.5076, 0.6621, 0.9388], ["O", 0.0217, 0.0041, 0.6166], ["O", 0.766, 0.5452, 0.7737], ["O", 0.326, 0.4775, 0.9237], ["O", 0.3114, 0.5541, 0.828], ["Ti", 0.1789, 0.1683, 0.643], ["O", 0.109, 0.2592, 0.6663], ["Ti", 0.0281, 0.5258, 0.8884], ["O", 0.8662, 0.5329, 0.9144], ["Ti", 0.8101, 0.7362, 0.7897], ["O", 0.33, 0.6486, 0.9646], ["O", 0.3081, 0.6778, 0.6159], ["O", 0.8975, 0.4008, 0.7651], ["Ti", 0.7355, 0.0053, 0.6933], ["O", 0.8158, 0.8022, 0.6593], ["Ti", 0.3253, 0.418, 0.7445], ["Ti", 0.6718, 0.6352, 0.8804], ["O", 0.9911, 0.4992, 0.6165], ["O", 0.1467, 0.3117, 0.6168], ["Ti", 0.3754, 0.6629, 0.8712], ["O", 0.1717, 0.3409, 0.9656], ["O", 0.7296, 0.3406, 0.8175], ["O", 0.6621, 0.3287, 0.9671], ["O", 0.87, 0.0425, 0.9149], ["B", 0.1381, 0.1018, 0.7508], ["Ti", 0.4728, 0.9855, 0.6538], ["Ti", 0.7241, 0.3811, 0.897], ["O", 0.4987, 0.9985, 0.6162], ["B", 0.0014, 0.3936, 0.7493], ["O", 0.0146, 0.8416, 0.9184], ["Ti", 0.1643, 0.4965, 0.9423], ["Ti", 0.6402, 0.416, 0.7473], ["O", 0.3571, 0.3209, 0.6618], ["O", 0.1371, 0.6362, 0.9212], ["O", 0.1488, 0.054, 0.7772], ["O", 0.4978, 0.0241, 0.9651], ["O", 0.6328, 0.8036, 0.9639], ["O", 0.0453, 0.4931, 0.8121]]}, "definitions": "The barrier for holes is the channel's valence edge less the insulator's, and that for electrons is the insulator's conduction edge less the channel's. By our own rule, the glass's valence edge passes over one filled level for every 20 anions, which in oxides usually puts it 0.2 to 0.7 eV under the highest, and with nitrogen can put it further. Its conduction edge passes over up to as many empty levels that are spread over fewer than ten atoms.", "run_times": ["r²SCAN and HSE06 on the channel's crystal (8 atoms): 8 s on 16 vCPUs (Intel Xeon).", "melt, quench and vibrations of the glass with PET-MAD, 6 runs (106 atoms): 2,119 to 2,227 s each on 4 vCPUs (AMD EPYC).", "r²SCAN relaxation of the glass in the DFT code, 6 runs (106 atoms): 169 to 763 s each on 16 vCPUs (AMD EPYC, Intel Xeon).", "levels of the glass in the DFT code, once with HSE06 and twice with dielectric-dependent PBE0, 6 runs (106 atoms): 281 to 658 s each on 16 vCPUs (AMD EPYC, Intel Xeon).", "melt and quench of the insulator on the channel with PET-MAD, 10 runs (283 atoms): 676 to 2,225 s each on 16 vCPUs (AMD EPYC, Intel Xeon).", "r²SCAN relaxation of the stack in the DFT code, 10 runs (379 atoms): 234 to 877 s each on 16 vCPUs (AMD EPYC, Intel Xeon)."]}